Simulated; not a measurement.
{"formula": "Y2Zn3Ge", "space_group": "Pmm2", "property": "electric field gradients and quadrupole couplings", "method": {"name": "r²SCAN", "program": "dft", "known_error": "In our tests on 74 crystals, 83 quadrupole couplings of various elements lay typically 10% from the measured ones, and within 25% four times in five, though small ones can be far off."}, "notes": ["The gradients are for atoms at rest. Vzz is the tensor's principal value of largest size. A coupling is the size of eQVzz/h, for the isotope's tabulated quadrupole moment Q (Stone, IAEA, INDC(NDS)-0833, 2021). A site's number counts its element's sites in the structure's order."], "caution": "Some of these results are doubtful; see the notes after them.", "values": {"sites": {"Y1": {"Vzz_1e21_V_per_m2": -0.89, "asymmetry": 0.43}, "Y2": {"Vzz_1e21_V_per_m2": 0.83, "asymmetry": 0.1}, "Zn1": {"Vzz_1e21_V_per_m2": -2.55, "asymmetry": 0.92, "Vzz_axis": "along c (towards a neighbouring Zn)", "isotope": "67Zn", "quadrupole_coupling_size_MHz": 7.54, "highest_NQR_line_MHz": 2.02}, "Zn2": {"Vzz_1e21_V_per_m2": 6.85, "asymmetry": 0.3, "Vzz_axis": "along a", "isotope": "67Zn", "quadrupole_coupling_size_MHz": 20.2, "highest_NQR_line_MHz": 5.95}, "Zn3": {"Vzz_1e21_V_per_m2": 5.15, "asymmetry": 0.08, "Vzz_axis": "along a", "isotope": "67Zn", "quadrupole_coupling_size_MHz": 15.2, "highest_NQR_line_MHz": 4.55}, "Ge": {"Vzz_1e21_V_per_m2": -4.9, "asymmetry": 0.07, "isotope": "73Ge", "quadrupole_coupling_size_MHz": 23.2, "highest_NQR_line_MHz": 3.87}}}, "structure": {"cell": {"a": 3.923, "b": 4.201, "c": 7.394}, "sites": [["Y", "1a", 0, 0, 0], ["Y", "1b", 0, 0.5, 0.478], ["Zn", "1c", 0.5, 0, 0.3273], ["Zn", "1c", 0.5, 0, 0.6569], ["Zn", "1d", 0.5, 0.5, 0.8175], ["Ge", "1d", 0.5, 0.5, 0.1506]], "relaxed_in": "r²SCAN", "starting_structure": "a calculated one, made by putting other elements into a structure from the Materials Project or the Crystallography Open Database and relaxing it with the learned potential PET-OMat"}, "ground_state": {"method": "r²SCAN", "program": "dft", "energy_above_hull_meV_per_atom": 37, "magnetic_order": "none"}, "notes_on_the_results": {"notes": ["At Y1, Y2 and Ge, a coarser mesh of k-points may change the gradient by up to a quarter, or by 0.04 × 10²¹ V/m² where it is small.", "Where the asymmetry is near 1, Vzz's sign and axis say little.", "The remaining notes are on the crystal's structure and ground state.", "Another structure of this formula, one from Alexandria in space group Fmmm, lies 17 meV per atom below the crystal."]}, "run_times": {"this_property": ["r²SCAN single point with electric field gradients (6 atoms, 3,120 k-points): 22 s on 16 vCPUs (AMD EPYC).", "r²SCAN single point with electric field gradients (6 atoms, 1,560 k-points): 50 s on 4 vCPUs (AMD EPYC).", "Together these used 9.2 vCPU-minutes."]}}